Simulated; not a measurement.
{"formula": "Ta2Ir2GaSb", "space_group": "I-42d", "property": "elastic stiffness", "method": {"name": "r²SCAN, from the stresses under strains of about 1% with the atoms relaxed, at 0 K", "program": "dft", "known_error": "In our tests of r²SCAN on semiconductors and insulators without moments, the bulk modulus was typically 6% from the measured one (167 crystals), and the shear modulus 4%, mostly too high (57)."}, "notes": ["The constants are the independent ones, in Voigt's notation, with x along a and y in the plane of a and b.", "The first three moduli are a polycrystal's, as Hill's means of Reuss's and Voigt's bounds, and they give the sound speeds and the Debye temperature. The hydrostatic bulk modulus is a single crystal's, in the limit of zero pressure. The minimum conductivity is Cahill's estimate of what vibrations alone would carry in the same solid fully disordered, at high temperature, and isn't the crystal's.", "An elastically stable crystal can still have unstable vibrations.", "The values leave out spin–orbit coupling.", "The remaining notes are on the crystal's structure and ground state.", "In an intermetallic compound, boride, carbide or silicide of a transition metal, the gap in r²SCAN can be too wide as well as too narrow."], "values": {"bulk_modulus_GPa": 202, "shear_modulus_GPa": 82.7, "young_modulus_GPa": 218, "poisson_ratio": 0.32, "elastically_stable": true, "elastic_constants_GPa": {"C11": 293, "C12": 158, "C13": 157, "C33": 289, "C44": 94.7, "C66": 96.2}, "density_g_per_cm3": 13.7, "hydrostatic_bulk_modulus_GPa": 202, "bulk_modulus_bounds_GPa": [202, 202], "shear_modulus_bounds_GPa": [81.5, 83.9], "universal_anisotropy_index": 0.15, "bulk_over_shear_modulus": 2.44, "young_moduli_along_x_y_z_GPa": [182, 182, 179], "linear_compressibilities_along_x_y_z_per_TPa": [1.63, 1.63, 1.68], "longitudinal_sound_speed_km_per_s": 4.77, "transverse_sound_speed_km_per_s": 2.45, "mean_sound_speed_km_per_s": 2.75, "debye_temperature_K": 307, "minimum_lattice_thermal_conductivity_W_per_m_K": 0.76}, "structure": {"cell": {"a": 6.103, "c": 12.18}, "sites": [["Ta", "8c", 0, 0, 0.2446], ["Ir", "8d", 0.247, 0.25, 0.125], ["Ga", "4a", 0, 0, 0], ["Sb", "4b", 0, 0, 0.5]], "relaxed_in": "r²SCAN", "starting_structure": "a calculated one from the Open Quantum Materials Database"}, "ground_state": {"method": "r²SCAN", "program": "dft", "energy_above_hull_meV_per_atom": 0, "magnetic_order": "none"}, "run_times": {"this_property": ["r²SCAN relaxation in a fixed cell for the elastic constants, 4 runs (12 atoms, 245 k-points): from 30 s (5 steps) to 46 s (4 steps) on 16 vCPUs (AMD EPYC), summing to 2.5 min."]}}